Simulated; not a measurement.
{"formula": "MgAs4", "space_group": "P4_12_12", "property": "point defect", "of": {"defect": "Ge on As's site", "site": ["As", "8b", 0.0692, 0.676, 0.7975]}, "method": {"name": "r²SCAN supercell at one k-point, searched from several starting structures in PBEsol, corrected for its size, and set against HSE06's band edges", "program": "VASP 6.6.1, with our DFT code for the band edges and the permittivity, and pydefect 0.10.1 for the correction", "known_error": "Twenty-four acceptors' levels were 0.26 eV from measured ones on average, and mostly too deep; formation energies were 0.5 eV off for Schottky and Frenkel pairs, nearly all in halides, and a like calculation of neutral oxygen vacancies was 0.8 eV off."}, "notes": ["Charges from +1 to −1 were calculated, in a supercell of 80 atoms whose images lie 10.9 Å apart. There, at one mean-value k-point, away from Γ, VASP relaxed nine defect structures with PBEsol, and then, with r²SCAN, the best at each charge that the defect held. A relaxation stops, often at its first step in the second functional, once it is predicted to gain under 4 meV more in the first or 8 meV in the second, and that gain is counted. One that runs out of steps may have up to 50 meV left. The size correction (after Kumagai and Oba) uses a static permittivity of 12.5 to 15.4 by axis. Of two sites it is on the one that is lowest at a charge of −1, by 0.59 eV in PBEsol. Its other charges were started only there, and on another site its levels may differ.", "Only the nearest neighbours are listed, so longer bonds may be left out.", "The remaining notes are on the crystal's structure and ground state.", "The gap in r²SCAN is typically 20 to 30% too narrow, by our tests."], "values": {"host_band_gap_eV": 1.47, "stable_charges": [0, -1], "transition_levels": [{"charges": "0/-1", "above_valence_band_eV": 0.07, "below_conduction_band_eV": 1.4, "kind": "shallow acceptor"}], "formation_energy_with_fermi_level_at_valence_band_top_eV": {"0": 1.09, "-1": 1.16}, "formation_energy_with_fermi_level_in_mid_gap_eV": 0.42, "growth_for_these_energies": {"favours_the_defect": "most", "chemical_potentials_from_elements_at_0_K_eV": {"Ge": -0.07, "As": -0.06}, "in_equilibrium_with": ["solid Mg₃As₂ from the Materials Project", "solid GeAs₂ from the Materials Project"]}}, "structure": {"cell": {"a": 5.435, "c": 15.895}, "sites": [["Mg", "4a", 0.1974, 0.1974, 0], ["As", "8b", 0.0205, 0.9007, 0.1251], ["As", "8b", 0.0692, 0.676, 0.7975]], "relaxed_in": "r²SCAN", "starting_structure": "a measured one from the Crystallography Open Database"}, "ground_state": {"method": "r²SCAN", "program": "our DFT code", "energy_above_hull_meV_per_atom": 0, "magnetic_order": "none"}, "notes_on_the_results": {"notes": ["Aligned by the mean electrostatic potential, HSE06's valence-band top lies 0.19 eV below r²SCAN's, and its conduction-band bottom 0.14 eV above r²SCAN's, whose gap is 1.14 eV with the supercell's settings. Unless it is said below, a deep level stays put while those edges move, so its depth changes by that edge's shift.", "The level (0/−1) is shallow: no deeper state of its hole was found by a search that began in PBEsol, and a hydrogen-like model with a calculated band mass of 1 free-electron masses binds it by roughly 0.067 eV.", "At a charge of −1, it has 3 As at 2.46 to 2.50 Å and 1 Mg at 2.81 Å, where As had 3 As at 2.42 to 2.47 Å and 1 Mg at 2.96 Å.", "With the Fermi level less than 0.31 eV below the conduction-band bottom its energy is below zero, so it would form until it had pushed the Fermi level back."]}, "run_times": {"this_property": ["Our DFT code, r²SCAN single point (20 atoms, 18 k-points): 17 s on 4 vCPUs (Intel Xeon).", "Our DFT code, HSE06 single point with band energies (20 atoms, 36 k-points, bands at 3 k-points): 4.5 min on 16 vCPUs (Intel Xeon).", "Our DFT code, r²SCAN single point with band energies (20 atoms, 36 k-points, bands at 4 k-points): 36 s on 4 vCPUs (Intel Xeon).", "Our DFT code, r²SCAN DFPT Γ-point phonons, permittivity and Born charges with their ground state (20 atoms, 50 k-points, further k-points of its own for the field's response): 3.2 min on 16 vCPUs (AMD EPYC).", "pydefect, finite-size charge corrections, 8 runs: 2 to 3 s each on 4 vCPUs (AMD EPYC), summing to 17 s.", "Its runs, timed or not, include those on the perfect crystal, and any on an element, but not those behind its hull of competing phases."]}}